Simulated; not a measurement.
{"formula": "BaPd6Ag6", "space_group": "Immm", "property": "electric field gradients and quadrupole couplings", "method": {"name": "r²SCAN", "program": "our DFT code", "known_error": "In our tests on 74 crystals, 83 quadrupole couplings of various elements lay typically 10% from the measured ones, and within 25% four times in five, though small ones can be far off."}, "notes": ["The gradients are for atoms at rest. Vzz is the tensor's principal value of largest size. A coupling is the size of eQVzz/h, for the isotope's tabulated quadrupole moment Q (Stone, IAEA, INDC(NDS)-0833, 2021). A site's number counts its element's sites in the structure's order."], "caution": "Some of these results are doubtful; see the notes after them.", "structure": {"cell": {"a": 5.377, "b": 9.372, "c": 9.382}, "sites": [["Ba", "2a", 0, 0, 0], ["Pd", "4j", 0.5, 0, 0.2292], ["Pd", "8k", 0.25, 0.25, 0.25], ["Ag", "4g", 0, 0.3549, 0], ["Ag", "4h", 0, 0.2791, 0.5], ["Ag", "4i", 0, 0, 0.351]], "relaxed_in": "r²SCAN", "starting_structure": "a calculated one from the Alexandria database"}, "values": {"sites": {"Ba": {"Vzz_1e21_V_per_m2": 1.41, "asymmetry": 0.65, "Vzz_axis": "along b (towards a neighbouring Ag)", "isotope": "137Ba", "quadrupole_coupling_size_MHz": 8.05, "highest_NQR_line_MHz": 4.3}, "Pd1": {"Vzz_1e21_V_per_m2": 3.59, "asymmetry": 0.88, "isotope": "105Pd", "quadrupole_coupling_size_MHz": 57.4, "highest_NQR_line_MHz": 15.5}, "Pd2": {"Vzz_1e21_V_per_m2": 5.17, "asymmetry": 0.25, "isotope": "105Pd", "quadrupole_coupling_size_MHz": 82.6, "highest_NQR_line_MHz": 24.5}, "Ag1": {"Vzz_1e21_V_per_m2": -7.1, "asymmetry": 0.62}, "Ag2": {"Vzz_1e21_V_per_m2": -9.22, "asymmetry": 0.02}, "Ag3": {"Vzz_1e21_V_per_m2": 7.47, "asymmetry": 0.32}}}, "ground_state": {"method": "r²SCAN", "program": "our DFT code", "energy_above_hull_meV_per_atom": 18, "magnetic_order": "none"}, "notes_on_the_results": {"notes": ["At Ba, a coarser mesh of k-points changes the gradient by 6%.", "The gradient at Pd1 and Pd2 is what is left of large parts that cancel. In our repeats of gradients over 0.3 × 10²¹ V/m² that passed our other checks, our DFT code's and VASP's sizes differed by over a quarter at 3 of 36 sites of Pd and 12 of 55 of Pt.", "At Pd1, Pd2, Ag1, Ag2 and Ag3, a coarser mesh of k-points may change the gradient by up to a quarter, or by 0.04 × 10²¹ V/m² where it is small.", "Where the asymmetry is near 1, Vzz's sign and axis say little."]}, "run_times": {"this_property": ["Our DFT code, r²SCAN single point with electric field gradients, 2 runs (13 atoms): 26 s (360 k-points) and 40 s (768 k-points) on 16 vCPUs (Intel Xeon)."]}}